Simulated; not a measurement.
{"formula": "ScFeCo2", "space_group": "R-3m", "property": "magnetic ground state among collinear orders", "method": {"name": "r²SCAN", "program": "dft", "known_error": "On metals of V to Ni other than oxides and halides in our tests, it told rightly whether a magnet has a net moment or is an antiferromagnet in 82 of 96, made strong magnets' net moments 14% too large on average, and gave moments to 13 of 22 that have no magnetic order. Its competing phases and elements may have used any of our builds. Put on one zero, their energies agreed within 0.13 meV per atom in nine of ten, but about one magnetic run in fifty ended in another state."}, "notes": ["The moments are spins alone, and a site's is that within a sphere whose radius is about 0.4 of its atom's shortest bond.", "A label such as Sc1 counts that element's sites, in the structure's order.", "Moments that are too large can reverse the polarisation's sign, as they do in iron.", "r²SCAN puts the magnetic metals Cr, Fe and Co too low in energy beside many of their compounds, so one that has been made can seem unstable, most of all where that element is among its competing phases.", "In our tests r²SCAN made most magnetic metals' net moments too large, a few by over half. A weak moment can be several times too large, and even a large one may not be real."], "caution": "Some of these results are doubtful; see the notes after them.", "structure": {"cell": {"a": 4.93, "c": 23.241}, "sites": [["Sc", "3a", 0, 0, 0], ["Sc", "6c", 0, 0, 0.1425], ["Fe", "3b", 0, 0, 0.5], ["Fe", "6c", 0, 0, 0.3344], ["Co", "18h", 0.1642, 0.8358, 0.2499]], "relaxed_in": "r²SCAN", "starting_structure": "a calculated one from the Alexandria database"}, "values": {"magnetic_order": "ferromagnetic", "kind_of_order_is_decided_in_this_method": true, "net_moment_μB_per_formula_unit": 4.87, "magnetisation_T": 1.04, "site_moments_μB": {"Sc1": -0.43, "Sc2": -0.49, "Fe1": 2.63, "Fe2": 2.8, "Co": 1.68}, "spin_polarisation_at_fermi_level_percent": -55, "list_of_orders": [{"order": "parallel spins", "energy_meV_per_magnetic_atom": 0}, {"order": "spins opposed in half of the Co–Fe2 pairs at 2.41 Å, none of the Fe1–Fe2 pairs at 3.85 Å and none of the Co–Fe2 pairs at 4.21 Å", "energy_meV_per_magnetic_atom": 163}, {"order": "spins opposed in half of the Co–Fe2 pairs at 2.41 Å, all of the Fe1–Fe2 pairs at 3.85 Å and all of the Co–Fe2 pairs at 4.21 Å", "energy_meV_per_magnetic_atom": 175}, {"order": "spins opposed in all of the Co–Fe2 pairs at 2.41 Å, all of the Fe1–Fe2 pairs at 3.85 Å and all of the Co–Fe2 pairs at 4.21 Å", "energy_meV_per_magnetic_atom": 259}]}, "ground_state": {"method": "r²SCAN", "program": "dft", "energy_above_hull_meV_per_atom": 41}, "notes_on_the_results": {"notes": ["By their coarse meshes of k-points, the list's energies can be several meV off.", "The polarisation is averaged over about 0.1 eV, and is negative since it favours the minority spin.", "The opposed moments on Sc are too small to count in the order's name, and over 0.5 μB they would make it ferrimagnetic.", "This is the lowest state found from 13 collinear starts. The list's distances and energies, per Fe or Co atom, are from rougher runs with fewer k-points, on the structure relaxed from parallel spins. With the two compared states relaxed and with the full k-points, the best other state lies 143 meV per Fe or Co atom higher. The list leaves out further states, from +180 up."]}}